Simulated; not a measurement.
{"formula": "Ag2VO2(AsO4)", "space_group": "P-1", "property": "point defect", "of": {"defect": "As vacancy"}, "method": {"name": "r²SCAN supercell at one k-point, searched from several starting structures in PBEsol, corrected for its size, and set against HSE06's band edges", "program": "VASP 6.6.1, with our DFT code for the band edges and the permittivity, and pydefect 0.10.1 for the correction"}, "notes": ["Charges from +1 to −5 were calculated, in a supercell of 100 atoms whose images lie 9.8 Å apart. There, at one mean-value k-point, away from Γ, VASP relaxed 57 defect structures with PBEsol, and then, with r²SCAN, the best at each charge that the defect held. A relaxation stops, often at its first step in the second functional, once it is predicted to gain under 4 meV more in the first or 8 meV in the second, and that gain is counted. One that runs out of steps may have up to 50 meV left. The size correction (after Kumagai and Oba) uses a static permittivity of 9 to 27 by axis.", "O₂ is taken as no richer than at 1000 K and 1 bar, and all else is at 0 K.", "The remaining notes are on the crystal's structure and ground state.", "r²SCAN puts Cu's and Ag's filled d levels too high, so such a compound's gap is typically 0.8 to 1.5 eV too narrow, and can close."], "caution": "The crystal's structure or ground state is in some doubt; see the notes after the results.", "values": {"host_band_gap_eV": 2.91, "stable_charges": null, "transition_levels": [{"charges": "+1/0", "above_valence_band_eV": null, "below_conduction_band_eV": null}, {"charges": "0/-1", "above_valence_band_eV": null, "below_conduction_band_eV": null}, {"charges": "-1/-2", "above_valence_band_eV": null, "below_conduction_band_eV": null}, {"charges": "-2/-3", "above_valence_band_eV": null, "below_conduction_band_eV": null}, {"charges": "-3/-4", "above_valence_band_eV": null, "below_conduction_band_eV": null}, {"charges": "-4/-5", "above_valence_band_eV": null, "below_conduction_band_eV": null}], "formation_energy_with_fermi_level_at_valence_band_top_eV": {"+1": null, "0": null, "-1": null, "-2": 8.52, "-3": null, "-4": 12.12, "-5": 14.75}, "formation_energy_with_fermi_level_in_mid_gap_eV": null, "growth_for_these_energies": {"favours_the_defect": "most", "chemical_potentials_from_elements_at_0_K_eV": {"As": -1.62}, "in_equilibrium_with": ["O₂ gas at 1000 K and 1 bar", "solid AgAsO₃ from the Materials Project", "solid Ag₃AsO₄ (structure by analogy)"]}, "opposite_growth": {"chemical_potentials_from_elements_at_0_K_eV": {"As": -1.56}, "in_equilibrium_with": ["elemental Ag", "solid AgAsO₃ from the Materials Project", "solid Ag₃AsO₄ (structure by analogy)"], "adds_to_formation_energy_eV": 0.06}, "unpaired_electrons": {"+1": null, "0": null, "-1": null, "-2": null, "-3": null, "-4": 1, "-5": null}}, "structure": {"cell": {"a": 6.424, "b": 6.376, "c": 7.098, "alpha": 92.69, "beta": 115.85, "gamma": 89.47}, "sites": [["Ag", "2i", 0.1098, 0.3851, 0.2106], ["Ag", "2i", 0.3136, 0.5956, 0.6514], ["V", "2i", 0.1196, 0.08, 0.7296], ["As", "2i", 0.3461, 0.8504, 0.1906], ["O", "2i", 0.0022, 0.7952, 0.4999], ["O", "2i", 0.1653, 0.9966, 0.2579], ["O", "2i", 0.2103, 0.2685, 0.9083], ["O", "2i", 0.2259, 0.8114, 0.926], ["O", "2i", 0.3963, 0.6191, 0.3075], ["O", "2i", 0.4075, 0.0053, 0.7201]], "relaxed_in": "r²SCAN", "starting_structure": "a calculated one from the Materials Project"}, "ground_state": {"method": "r²SCAN", "program": "our DFT code", "energy_above_hull_meV_per_atom": 1, "magnetic_order": "none"}, "notes_on_the_results": {"notes": ["Aligned by the mean electrostatic potential, HSE06's valence-band top lies 0.77 eV below r²SCAN's, and its conduction-band bottom 0.49 eV above r²SCAN's, whose gap is 1.65 eV with the supercell's settings. Unless it is said below, a deep level stays put while those edges move, so its depth changes by that edge's shift.", "At a charge of −5, one Ag atom nearby moves 2.3 Å towards the site, and then has 4 O at 2.12 to 2.46 Å, while one other Ag atom moves 1.8 Å towards the site. At a charge of −4, with one unpaired electron and 73% of the atoms' spin on one O and two Ag, one Ag atom nearby moves 2.4 Å towards the site, and then has 4 O at 2.05 to 2.39 Å, while one other Ag atom moves 1.8 Å towards the site. At a charge of −3, with two unpaired electrons and 60% of the atoms' spin on two O and two Ag, one Ag atom nearby moves 2.2 Å towards the site, and then has 4 O at 2.05 to 2.45 Å, while 2 other Ag atoms move 1.3 to 1.8 Å towards the site. At a charge of −2, with one unpaired electron and 85% of the atoms' spin on two O, one O atom nearby moves 1.0 Å, and then has 1 O at 1.32 Å, while 3 other O atoms move 0.5 to 0.8 Å. At a charge of −1, with two unpaired electrons and 72% of the atoms' spin on two O, one Ag atom nearby moves 1.0 Å towards the site, and then has 3 O at 2.16 to 2.43 Å, while one other Ag atom moves 0.7 Å, and two O have formed a bond of 1.27 Å.", "At a charge of −3 at least one starting structure didn't settle, or rearranged the whole cell, and is left out. At a charge of −3 or above, the vacancy's holes can bond the anions around it in many ways. So further starting structures brought those anions together, or moved one towards the empty site. The most promising new structures, if any, were also relaxed in r²SCAN, and count where it finds them clearly lower. A still lower one isn't ruled out. That near the conduction-band bottom, and at so high a charge, (−4/−5) may not lie in the gap at all, given the error of the correction for the cell's size. At a charge of −5 the correction for the cell's size is 3.1 eV. It takes the charge as a point, and hasn't been tested here at so high a charge, so what rests on that state is less sure than usual.", "This method gives each carrier all of its band edge's move from r²SCAN to HSE06, or none of it, though a carrier may really take a part. Carriers that several atoms near the defect share are given none, which may leave the calculated state too low at a charge of +1, 0, −1, −3 and −4. So the energy at a charge of +1, −1 or −3 turns on that, and isn't settled. That leaves the list of stable charges and the levels (+1/0), (0/−1), (−1/−2), (−2/−3) and (−3/−4) unsettled.", "With the Fermi level at the valence-band top, V on As's site and a distant vacancy of V together seem to cost less, so there this vacancy may turn into such a pair.", "These numbers aren't settled, and are only for information. The charges that came out stable are +1, 0, −1, −2, −3, −4 and −5.", "The size correction reaches 3.1 eV, so the energy at a charge of −4 and −5 is less sure. The level (−4/−5) lies inside r²SCAN's own conduction band, and would leave the gap if it moved with that edge to HSE06's. By this method, the last electron at a charge of −5 is bound hardly more deeply, if at all, than one that traps itself in the perfect crystal, which gains 0.31 eV with its self-interaction avoided. So it may belong or pass to the host, and that charge may not be stable. Its structure at a charge of +1 and 0 isn't described here, and may differ by bonds that are broken or made. Each charge's spin was chosen at a k-point that splits degenerate levels, and in PBEsol unless another came close there, so a higher one may be the true one. Only the nearest neighbours are listed, so longer bonds may be left out. In such a compound of V, HSE06's gap may be too wide as well as too narrow, and the levels' depths err with it. The edges' error also passes into the formation energies of charged states, and of those with a shallow or localised carrier.", "Separate calculations, on this crystal or similar ones, suggest that, at a charge of +1, 0, −1, −2, −3 or −5, the vacancy may have a lower structure than this search found, in which an atom of another element has left its own site for the empty one. So the values that this is estimated to change most aren't given, and others may be off by some tenths of an eV. The other values and notes are for the structures that were found, which may persist behind a barrier that wasn't calculated.", "The remaining notes are on the crystal's structure and ground state.", "The crystal's relaxation moved far from the starting structure."], "on_the_method": {"known_error": "This sort of defect wasn't checked systematically, but donors' levels deeper than 0.1 eV were 0.4 eV from measured ones on average, and anion vacancies' 0.6 eV; formation energies were 0.5 eV off for Schottky and Frenkel pairs, nearly all in halides, and a like calculation of neutral oxygen vacancies was 0.8 eV off."}}, "run_times": {"this_property": ["Our DFT code, r²SCAN single point (20 atoms, 36 k-points): 11 s on 4 vCPUs (AMD EPYC).", "Our DFT code, HSE06 single point with band energies (20 atoms, 36 k-points, bands at 8 k-points): 3.4 min on 16 vCPUs (AMD EPYC).", "Our DFT code, r²SCAN single point with band energies (20 atoms, 72 k-points, bands at 4 k-points): 10 s on 16 vCPUs (AMD EPYC).", "Our DFT code, r²SCAN DFPT Γ-point phonons, permittivity and Born charges with their ground state (20 atoms, 72 k-points, further k-points of its own for the field's response): 2.2 min on 16 vCPUs (AMD EPYC).", "Our DFT code, r²SCAN DFPT Γ-point phonons with their ground state (20 atoms, 240 k-points): 4.2 min on 16 vCPUs (AMD EPYC).", "pydefect, finite-size charge corrections, 73 runs: 2 to 11 s each on 4 vCPUs (AMD EPYC), summing to 3.5 min.", "Its runs, timed or not, include those on the perfect crystal, and any on an element, but not those behind its hull of competing phases."]}}